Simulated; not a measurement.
{"formula": "Sr4Zn2AlSi5", "space_group": "P-6m2", "property": "electric field gradients and quadrupole couplings", "method": {"name": "r²SCAN", "program": "dft", "known_error": "In our tests on 74 crystals, 83 quadrupole couplings of various elements lay typically 10% from the measured ones, and within 25% four times in five, though small ones can be far off."}, "notes": ["The gradients are for atoms at rest. Vzz is the tensor's principal value of largest size. A coupling is the size of eQVzz/h, for the isotope's tabulated quadrupole moment Q (Stone, IAEA, INDC(NDS)-0833, 2021). A site's number counts its element's sites in the structure's order."], "caution": "Some of these results are doubtful; see the notes after them.", "structure": {"cell": {"a": 4.219, "c": 18.664}, "sites": [["Sr", "2g", 0, 0, 0.1329], ["Sr", "2g", 0, 0, 0.3754], ["Zn", "2h", "1/3", "2/3", 0.2539], ["Al", "1e", "2/3", "1/3", 0], ["Si", "1c", "1/3", "2/3", 0], ["Si", "1d", "1/3", "2/3", 0.5], ["Si", "1f", "2/3", "1/3", 0.5], ["Si", "2i", "2/3", "1/3", 0.2526]], "relaxed_in": "r²SCAN", "starting_structure": "a calculated one, made by putting other elements into a structure from the Materials Project or the Crystallography Open Database and relaxing it with the learned potential PET-OMat"}, "values": {"sites": {"Sr1": {"Vzz_1e21_V_per_m2": -0.46, "asymmetry": 0.0, "isotope": "87Sr", "quadrupole_coupling_size_MHz": 3.37, "highest_NQR_line_MHz": 0.562}, "Sr2": {"Vzz_1e21_V_per_m2": -0.91, "asymmetry": 0.0, "isotope": "87Sr", "quadrupole_coupling_size_MHz": 6.72, "highest_NQR_line_MHz": 1.12}, "Zn": {"Vzz_1e21_V_per_m2": 10.2, "asymmetry": 0.0, "isotope": "67Zn", "quadrupole_coupling_size_MHz": 30.0, "highest_NQR_line_MHz": 9.0}, "Al": {"Vzz_1e21_V_per_m2": 0.54, "asymmetry": 0.0, "Vzz_axis": "along c", "isotope": "27Al", "quadrupole_coupling_size_MHz": 1.91, "highest_NQR_line_MHz": 0.572}, "Si1": {"Vzz_1e21_V_per_m2": 0.63, "asymmetry": 0.0}, "Si2": {"Vzz_1e21_V_per_m2": -3.46, "asymmetry": 0.0}, "Si3": {"Vzz_1e21_V_per_m2": -3.75, "asymmetry": 0.0}, "Si4": {"Vzz_1e21_V_per_m2": null}}}, "ground_state": {"method": "r²SCAN", "program": "dft", "energy_above_hull_meV_per_atom": 41, "magnetic_order": "none"}, "notes_on_the_results": {"notes": ["In 10²¹ V/m², Vzz comes out as +0.24 (asymmetry 0.00) at Si4. That isn't given as a value, since it changes much with the k-points.", "At Al, a coarser mesh of k-points changes the gradient by 12%.", "By Löwdin's projections, Al's p orbital along the axis of Vzz holds 0.87 electrons, and the two across it 0.69 each on average. These counts move charge from anions to cations, so they compare only between sites with like neighbours, and to about 0.03 electron. In our tests an imbalance of under 0.2 electron followed the gradient poorly.", "At Sr1, Sr2, Zn, Si1, Si2 and Si3, a coarser mesh of k-points may change the gradient by up to a quarter, or by 0.04 × 10²¹ V/m² where it is small."]}, "run_times": {"this_property": ["r²SCAN single point with electric field gradients (12 atoms, 900 k-points): 12 s on 16 vCPUs (AMD EPYC).", "r²SCAN single point with electric field gradients (12 atoms, 432 k-points): 23 s on 4 vCPUs (AMD EPYC).", "r²SCAN single point (12 atoms, 432 k-points): 28 s on 4 vCPUs (AMD EPYC).", "Together these used 6.6 vCPU-minutes."]}}